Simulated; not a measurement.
{"subject": "a clean grain boundary", "material": "Rh (fcc)", "boundary": "Σ31 (7-32)[11-2] symmetric tilt boundary", "method": "Plane-wave PAW DFT in our DFT code, at 0 K, without vibrations or spin–orbit coupling. The cell is a periodic bicrystal of 98 atoms, with two equivalent boundaries about 12 Å apart. r²SCAN relaxed its atoms (to 0.01 eV/Å, from a shaken start in place of the program's test for saddles) and its third vector, with the other two held at r²SCAN's bulk lattice. The boundary's energy is the bicrystal's excess over the perfect crystal, on the same k-points in the plane. The work of separation is the energy to part one boundary into two faces in the same repeat, so it has no plastic work and no larger reconstruction. The faces are as the cut leaves them, and may keep part of the boundary. r²SCAN relaxed the faces on a coarser mesh, and their energy is on the bicrystal's. The values in PBEsol and RPBE are single points on r²SCAN's structures, scaled evenly to each method's own bulk volume. The bicrystal's mesh has 60 k-points, a Gaussian smearing of 0.15 eV is extrapolated to none, and the smooth cutoff's middle is 450 eV in r²SCAN, 450 eV in PBEsol and 450 eV in RPBE. The search for lower electronic states was on for these energies.", "search": "Potentials only proposed the structures. 599 trials, many with annealing, varied the grains' slide and the boundary's number of atoms, in repeats of up to 2 coincidence cells. Most ran on the learned potential NEP89, and the learned potential PET-MAD ranked the best. The first two searches, which were independent, ended on the same energy. r²SCAN relaxed 5 candidates, and this is the lowest that ended soundly, or the simplest within 0.003 J/m² plus 0.7% of it. The cut is the weakest that the potential found among 100 flat and wavy ones, with the two weakest compared in r²SCAN.", "lab_check": "This sort missed its lab check, of clean boundaries in metals. The median of three of our higher-energy boundaries stood for a polycrystal. The energies were measured hot, and ours are at 0 K. Works of separation are unchecked.", "our_tests": "These are of samples from all our crystals. Of 62 boundaries searched again, about three times as long and from other seeds, 4 fell by 3 to 5% in energy and no other by over 1%. In 30, grains 1.7 times as thick changed the energy by 1.3% on average (at most 6.5%), and the excess volume by 0.03 Å (10% of its mean). Relaxing 13 again, with no symmetry and the program's own tolerances and test for saddles, left 12 within 0.5%, while one grain of the other transformed. On six, VASP's r²SCAN was within 3% of our DFT code's in the work of separation, and in the energy within 4%, or 0.003 J/m² for a twin of 0.02.", "geometry": {"relation": "The upper grain is the lower one turned by 180° about the boundary's normal.", "disorientation_deg": 52.2, "lower_grain's_directions": {"x": "[11-2]", "y": "[285]"}, "r²SCAN_lattice_constants_A": [3.801, 3.801, 3.801], "in_series": ["symmetric tilt about [11-2], at 52.2° (the tilt angle, which is 0° on (1-10))"]}, "boundary_energy_J_m2": {"r²SCAN": 1.34, "PBEsol": 1.471, "RPBE": 1.201}, "work_of_separation_J_m2": {"r²SCAN": 4.11, "PBEsol": 4.46, "RPBE": 3.24}, "agreement": "The methods agree on the sign of the boundary's energy, and span 20% of r²SCAN's value. The methods agree on the sign of the work of separation, and span 30% of r²SCAN's value.", "r²SCAN_form": {"about": "A bond joins atoms within 3.24 Å. An atom is disturbed if its nearest shells, of twelve or more atoms, lie, as a root mean square, over a tenth of the shortest bond from their places in either grain. A hole's radius is the distance from its middle to the nearest nucleus. Counts are for one boundary.", "excess_volume_A3_per_A2": 0.2, "repeat_in_coincidence_cells": 1, "repeat's_area_A2": 56.9, "the_boundary's_plane_is": "a mirror", "disturbed_atoms_per_nm2": 35.2, "net_bonds_missing_per_nm2": 12.3, "bonds_cut_in_separation_per_nm2": 51.0, "shortest_distances_A": {"bicrystal": {"Rh–Rh": 2.4}, "bulk": {"Rh–Rh": 2.69}}, "roomiest_hole's_radius_A": {"bicrystal": 2.13, "bulk": 1.9}}, "r²SCAN_sites": {"about": "The 12 most disturbed of the boundary's unlike sites, and then the bulk's.", "columns": ["element", "height_over_the_boundary_A", "in_each_repeat", "bonds", "shortest_bond_A", "mean_bond_A", "voronoi_volume_A3", "bader_charge_e"], "rows": [["Rh", 0.0, 1, 10, 2.42, 2.69, 15.2, 0.03], ["Rh", 0.0, 1, 10, 2.4, 2.62, 13.4, -0.05], ["Rh", 0.0, 1, 12, 2.4, 2.81, 15.1, 0.0], ["Rh", 0.0, 1, 12, 2.6, 2.69, 14.0, -0.02], ["Rh", 0.0, 1, 12, 2.54, 2.74, 14.7, -0.01], ["Rh", 0.0, 1, 12, 2.61, 2.7, 14.1, -0.02], ["Rh", 1.52, 2, 12, 2.61, 2.78, 15.2, 0.0], ["Rh", 1.23, 2, 11, 2.45, 2.63, 13.3, -0.01], ["Rh", 2.07, 2, 11, 2.58, 2.64, 13.6, -0.01], ["Rh", 1.34, 2, 11, 2.58, 2.68, 14.4, 0.0], ["Rh", 1.27, 2, 11, 2.54, 2.66, 13.9, 0.01], ["Rh", 3.2, 2, 11, 2.56, 2.67, 14.2, 0.02], ["Rh", "bulk", null, 12, 2.69, 2.69, 13.7, 0.0]]}, "r²SCAN_other_forms": [{"repeat_in_coincidence_cells": 1, "boundary_energy_J_m2": 1.381, "excess_volume_A3_per_A2": 0.25}, {"repeat_in_coincidence_cells": 2, "boundary_energy_J_m2": 1.411, "excess_volume_A3_per_A2": 0.26}], "r²SCAN_structure": {"about": "The relaxed bicrystal, in Cartesian Å. One boundary lies at z = 12.02, and the other at about 0.", "cell": [[4.655, 0.0, 0.0], [-1.552, 12.217, 0.0], [0.0, 0.0, 24.041]], "atoms": ["Rh 0.06 2.05 0.00", "Rh -1.47 11.67 0.00", "Rh -0.75 9.14 0.00", "Rh 0.01 6.64 0.00", "Rh 0.95 4.28 0.00", "Rh 2.32 1.18 0.00", "Rh 0.80 11.02 1.23", "Rh 1.58 8.50 1.27", "Rh 2.37 5.97 1.34", "Rh 3.04 3.37 1.52", "Rh 3.86 0.77 2.07", "Rh 3.13 10.40 2.29", "Rh -0.75 7.87 2.36", "Rh 0.02 5.33 2.45", "Rh 0.77 2.78 2.72", "Rh 1.53 0.21 3.20", "Rh 0.80 9.80 3.48", "Rh 1.56 7.25 3.59", "Rh 2.33 4.74 3.73", "Rh 3.07 2.22 4.05", "Rh 2.34 11.80 4.40", "Rh 3.12 9.20 4.63", "Rh -0.77 6.68 4.79", "Rh 0.00 4.17 4.95", "Rh 0.75 1.63 5.24", "Rh 0.01 11.19 5.59", "Rh 0.79 8.61 5.84", "Rh 1.55 6.11 6.01", "Rh 2.32 3.61 6.18", "Rh 3.09 1.02 6.43", "Rh 2.35 10.59 6.78", "Rh 3.10 8.05 7.07", "Rh 3.87 5.53 7.23", "Rh -0.02 3.02 7.39", "Rh 0.77 0.42 7.62", "Rh 0.03 9.99 7.97", "Rh 0.77 7.48 8.29", "Rh 1.54 4.97 8.43", "Rh 2.30 2.42 8.54", "Rh 1.57 12.01 8.82", "Rh 2.33 9.44 9.30", "Rh 3.08 6.89 9.57", "Rh 3.85 4.35 9.66", "Rh -0.02 1.82 9.73", "Rh -0.76 11.45 9.95", "Rh 0.06 8.85 10.50", "Rh 0.73 6.25 10.69", "Rh 1.52 3.71 10.75", "Rh 2.31 1.20 10.79", "Rh 3.04 10.17 12.02", "Rh 4.57 0.55 12.02", "Rh 3.86 3.08 12.02", "Rh 3.09 5.58 12.02", "Rh 2.15 7.93 12.02", "Rh 0.79 11.04 12.02", "Rh 2.31 1.20 13.25", "Rh 1.52 3.71 13.29", "Rh 0.73 6.25 13.36", "Rh 0.06 8.85 13.54", "Rh -0.76 11.45 14.09", "Rh -0.02 1.82 14.31", "Rh 3.85 4.35 14.38", "Rh 3.08 6.89 14.48", "Rh 2.33 9.44 14.74", "Rh 1.57 12.01 15.22", "Rh 2.30 2.42 15.50", "Rh 1.54 4.97 15.61", "Rh 0.77 7.48 15.75", "Rh 0.03 9.99 16.07", "Rh 0.77 0.42 16.42", "Rh -0.02 3.02 16.65", "Rh 3.87 5.53 16.82", "Rh 3.10 8.05 16.97", "Rh 2.35 10.59 17.26", "Rh 3.09 1.02 17.61", "Rh 2.32 3.61 17.86", "Rh 1.55 6.11 18.03", "Rh 0.79 8.61 18.20", "Rh 0.01 11.19 18.45", "Rh 0.75 1.63 18.80", "Rh 0.00 4.17 19.09", "Rh -0.77 6.68 19.25", "Rh 3.12 9.20 19.41", "Rh 2.34 11.80 19.64", "Rh 3.07 2.22 19.99", "Rh 2.33 4.74 20.31", "Rh 1.56 7.25 20.45", "Rh 0.80 9.80 20.56", "Rh 1.53 0.21 20.84", "Rh 0.77 2.78 21.32", "Rh 0.02 5.33 21.59", "Rh -0.75 7.87 21.68", "Rh 3.13 10.40 21.75", "Rh 3.86 0.77 21.97", "Rh 3.04 3.37 22.52", "Rh 2.37 5.97 22.71", "Rh 1.58 8.50 22.77", "Rh 0.80 11.02 22.81"]}, "notes_on_the_results": {"doubts": ["In r²SCAN the cleaved cell is spin-polarised."]}, "run_times": ["search for the boundary's low forms, on the learned potential NEP89 (in LAMMPS) and the learned potential PET-MAD, 2 runs: 420 to 505 s each on 16 vCPUs (AMD EPYC, Intel Xeon).", "r²SCAN relaxation of the bulk, in our DFT code (1 atoms): 15 s on 16 vCPUs (AMD EPYC).", "r²SCAN relaxation of one form of the boundary, with single points of it and of the perfect crystal, in our DFT code, 3 runs (94 to 98 atoms): 295 to 516 s each on 16 vCPUs (AMD EPYC).", "r²SCAN relaxation of one form of the boundary, with single points of it and of the perfect crystal, in our DFT code, 2 runs (190 to 196 atoms): 518 to 655 s each on 32 vCPUs (AMD EPYC).", "r²SCAN single points of the bicrystal and the perfect crystal, in our DFT code, 2 runs (98 atoms): 1,785 to 2,372 s each on 16 vCPUs (AMD EPYC).", "search for the weakest cut, on the learned potential PET-MAD (98 atoms): 159 s on 16 vCPUs (AMD EPYC).", "r²SCAN relaxation and single point of the cleaved cell, in our DFT code, 2 runs (98 atoms): 3,378 to 4,257 s each on 32 vCPUs (AMD EPYC).", "PBEsol relaxation of the bulk, in our DFT code (1 atoms): 12 s on 16 vCPUs (AMD EPYC).", "PBEsol single points of the bicrystal and the perfect crystal, in our DFT code (98 atoms): 628 s on 16 vCPUs (AMD EPYC).", "PBEsol single point of the cleaved cell, in our DFT code (98 atoms): 584 s on 32 vCPUs (Intel Xeon).", "RPBE relaxation of the bulk, in our DFT code (1 atoms): 13 s on 16 vCPUs (AMD EPYC).", "RPBE single points of the bicrystal and the perfect crystal, in our DFT code (98 atoms): 774 s on 16 vCPUs (AMD EPYC).", "RPBE single point of the cleaved cell, in our DFT code (98 atoms): 870 s on 32 vCPUs (Intel Xeon).", "r²SCAN single points of the bicrystal and the perfect crystal, in our DFT code (190 atoms): 1,961 s on 32 vCPUs (Intel Xeon)."]}